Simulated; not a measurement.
{"title": "Ca dissolved in ZrC", "series": ["Ca in conducting carbides, on a metal's site", "Guests in ZrC, on the Zr site"], "method": "Plane-wave PAW DFT in our DFT code, in a neutral periodic cell of the ideal crystal, of fixed size, at 0 K, with no zero-point energy or spin–orbit coupling. The learned potential PET-OMat-S 1.0 proposed starting structures, and gives none of the values. r²SCAN relaxed them with quicker settings: a 2×2×2 k-mesh, a smearing of 0.2 eV, coarser grids, larger cores for a host's late metals, and plane waves that fade out around 390 eV. r²SCAN's energies are single points at those structures, on a 5×5×5 mesh (interpolated from a coarser one) with that cutoff at 390 eV and a search for lower electronic and magnetic states, and are extrapolated from a smearing of 0.1 eV to none. PBEsol, RPBE and optB86b-vdW gave single points on the coarse mesh, with spin only where r²SCAN has moments and with those structures stretched to each one's own lattice, and take r²SCAN's correction for the mesh.", "definitions": "A solution energy is that of putting one guest atom in the crystal, and is positive where that costs energy. The guest comes from face-centred cubic Ca. A removed host atom goes to a reservoir at either of two limits. Each is where the host meets that pure element (hexagonal close-packed Zr; diamond) or, if that comes first, where the other element's vacancies cost nothing. Each method has its own limits, which are named as in r²SCAN. These are outer bounds, which ignore antisites, the host's other compounds and any that the guest would form. A relaxation volume is by how much the defect would swell a free crystal, from the cell's pressure. The strain energy is roughly what that swelling would take off the solution energy, and hasn't been taken off. A route's highest saddle includes the making of any vacancy, and so is its activation energy in equilibrium, along its easiest direction. Routes and sites that aren't listed aren't compared, and may be lower.", "known_errors": "These solution energies haven't been checked against measurements. In compounds, activation energies were on average 51% off the measured ones, and 9 of 10 were too high. That misses our mark for the values. In tests, a final mesh 1.6 times as dense moved 9 solution energies by 0.03 eV on average (0.9% of their size, and 0.06 eV at most). Cells of twice the size moved 15 solution energies by 0.05 eV on average (1.4% of their size, and 0.19 eV at most). VASP in our DFT code's place moved 9 solution energies by 0.01 eV on average (0.3% of their size, and 0.03 eV at most).", "doubts": ["Some of these results are doubtful; see the notes after them."], "host": {"name": "ZrC", "structure": "rock salt", "space_group": "Fm-3m (225)", "r²SCAN lattice constants, Å": [4.712, 4.712, 4.712], "r²SCAN bulk modulus, GPa": 230, "supercell": "128 sites, at least 13.33 Å from their images", "formation energy, eV per atom": {"r²SCAN": -1.06, "PBEsol": -0.93, "RPBE": -0.92, "optB86b-vdW": -0.99}, "r²SCAN mean Bader charges, e": {"Zr": 2.0, "C": -2.0}, "r²SCAN chemical potentials, in eV from the pure elements'": {"Zr-rich (where C vacancies cost nothing)": {"Zr": -0.98, "C": -1.14}, "C-rich": {"Zr": -2.13, "C": 0.0}}}, "sites": {"on the Zr site": {"solution energy, eV": {"against pure Zr": {"r²SCAN": 4.28, "PBEsol": 4.26, "RPBE": 4.21, "optB86b-vdW": 4.04}, "Zr-rich (where C vacancies cost nothing)": {"r²SCAN": 3.3, "PBEsol": 3.36, "RPBE": 3.24, "optB86b-vdW": 3.25}, "C-rich": {"r²SCAN": 2.16, "PBEsol": 2.39, "RPBE": 2.37, "optB86b-vdW": 2.07}}, "agreement": "r²SCAN, PBEsol, RPBE and optB86b-vdW put its value against pure Zr from 4.04 to 4.28 eV, a spread of 6% of r²SCAN's value.", "in r²SCAN": {"guest's nearest atoms' distances, Å": {"C": [2.45, 2.45, 2.45, 2.45, 2.46, 2.46]}, "guest's Bader charge, e": 1.31, "guest's Bader volume, Å³": 10.6, "guest's moment, μB": 0.0, "relaxation volume, Å³": 4.7, "those distances in the perfect crystal, Å": {"C": [2.36, 2.36, 2.36, 2.36, 2.36, 2.36]}, "guest's distance from the site, Å": 0.0, "largest move of a host atom, Å": 0.1, "strain energy of the fixed cell, eV": 0.01, "atoms around the guest (x y z from it, Å)": "C -2.45 0.00 0.00; C 0.00 0.00 -2.45; C 0.00 0.00 2.45; C 0.00 -2.45 0.00; C 0.00 2.46 0.00; C 2.46 0.00 0.00; Zr -2.35 0.00 2.35; Zr 0.00 -2.35 2.35; Zr -2.35 2.36 0.00; Zr 0.00 2.35 -2.35; Zr -2.35 -2.35 0.00; Zr 2.36 -2.35 0.00; Zr 2.35 0.00 -2.35; Zr -2.35 0.00 -2.36; Zr 0.00 -2.35 -2.35; Zr 0.00 2.36 2.35; Zr 2.36 0.00 2.35; Zr 2.36 2.36 0.00"}}}, "compared": {"Zr-rich (where C vacancies cost nothing)": {"each route's highest saddle over the guest on its lowest site, eV": {"by Zr vacancies": {"r²SCAN": 9.57, "PBEsol": 9.36, "RPBE": 8.66, "optB86b-vdW": 9.73}}}, "C-rich": {"each route's highest saddle over the guest on its lowest site, eV": {"by Zr vacancies": {"r²SCAN": 8.42, "PBEsol": 8.39, "RPBE": 7.78, "optB86b-vdW": 8.54}}}}, "notes_on_the_results": {"doubts": ["The route by Zr vacancies has doubts, which its own record lists."]}, "run_times": ["r²SCAN relaxation of the perfect supercell, in our DFT code (128 atoms): 56 s on 16 vCPUs (AMD EPYC).", "r²SCAN single points at the full cutoff, on the fine mesh with a search for lower electronic states, and on the coarse mesh, in our DFT code (128 atoms): 667 s on 16 vCPUs (AMD EPYC).", "single points in PBEsol, RPBE, optB86b-vdW, in our DFT code (128 atoms): 83 s on 8 vCPUs (AMD EPYC).", "relaxations of a reference crystal or molecule in each functional, in our DFT code, 8 runs (2 to 8 atoms): 4 to 15 s each on 8 vCPUs (AMD EPYC, Intel Xeon 6975P-C).", "a search for single sites' forms with the learned potential PET-OMat-S 1.0, which only proposes structures (128 atoms): 56 s on 4 vCPUs (Intel Xeon).", "r²SCAN relaxations of one site, in our DFT code (128 atoms): 66 s on 8 vCPUs (AMD EPYC 9755).", "r²SCAN single points at the full cutoff, on the fine mesh with a search for lower electronic states, and on the coarse mesh, in our DFT code (128 atoms): 26 s on one H100.", "single points in PBEsol, RPBE, optB86b-vdW, in our DFT code (128 atoms): 9 s on one H100."]}